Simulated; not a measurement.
{"formula": "Mg4Pd2Ga3", "space_group": "C2/m", "property": "optical response and colour of a metal", "method": {"name": "r²SCAN", "program": "dft", "known_error": "In our tests on 21 metals, its reflectance near 633 nm missed the measured one by 4 percentage points in the median, but by 19 to 28 in copper, TiN and AuAl₂, and in an earlier test by 38 in VN."}, "notes": ["The spectrum is that of independent particles, without local fields or spin–orbit coupling. The free electrons' damping isn't calculated, but taken as 0.1 eV. The transitions between bands are smeared by 0.1 eV, and their lifetimes, which would smooth peaks and dips, are left out.", "A reflectance is a flat surface's at normal incidence, and the colour is that of its mirror reflection in daylight. They and ε are means over polarisations. The film is free-standing and has that mean ε, and the sunlight is AM1.5G. The sphere is far smaller than the wavelength, and a value for a range is a mean over photon energy.", "The lowest plasmon is taken as the first energy at which ε₁ rises through zero with an ε₂ under 2, or under 5 if that zero is sharp. The strongest peak of energy loss can lie far higher. Over 8 eV ε₁ often grazes zero, so the plasmon can be many eV wide, and another zero could have counted. Its energy hasn't been tested against measurement."], "values": {"unscreened_plasma_energy_of_free_electrons_eV": 5.25, "least_unscreened_plasma_energy_over_polarisations_eV": 4.42, "polarisation_of_plasmon_and_onset": "in the direction in which the crystal conducts best", "lowest_plasmon_eV": 13.77, "interband_onset_eV": null, "reflectance_percent": {"450 nm": 59, "550 nm": 65, "633 nm": 70, "650 nm": 70}, "permittivity_at_633_nm": {"ε1": -14, "ε2": 19}, "interband_ε2": {"0.5 eV": 83, "0.75 eV": 64, "1 eV": 42, "1.25 eV": 31, "1.5 eV": 26, "2 eV": 18, "3 eV": 12, "5 eV": 4.8}, "plasmonic_quality_−ε1/ε2_at_633_nm": 0.71, "colour_CIELAB": {"L*": 85, "a*": 1, "b*": 6, "C*": 6}, "sunlight_absorbed_by_an_opaque_piece_percent": 31, "daylight_through_a_10_nm_film_percent": 26, "width_of_hyperbolic_range_eV": 0.0, "absorption_of_a_small_sphere_in_water_um2_per_um3": {"400 to 700 nm": 18, "700 to 1350 nm": 3.9}, "mean_interband_ε2_from_800_to_2500_nm": 47}, "structure": {"cell": {"a": 13.689, "b": 4.288, "c": 5.52, "beta": 98.71}, "sites": [["Mg", "4i", 0.2154, 0, 0.1874], ["Mg", "4i", 0.4113, 0, 0.6237], ["Pd", "4i", 0.4053, 0, 0.1065], ["Ga", "2a", 0, 0, 0], ["Ga", "4i", 0.1454, 0, 0.6745]], "relaxed_in": "r²SCAN", "starting_structure": "a calculated one from the Alexandria database"}, "ground_state": {"method": "r²SCAN", "program": "dft", "energy_above_hull_meV_per_atom": 21, "magnetic_order": "none"}, "notes_on_the_results": {"notes": ["The free electrons' plasma energy is 5.25 eV (5.8 along b, 5.4 at 41° from c and 4.4 at 32° from a). The plasmon is given for light polarised in the direction in which the crystal conducts best. With the transitions between bands, the lowest plasmon lies at 13.77 eV, where that polarisation's ε₁ rises through zero and ε₂, with the free electrons' part, is 0.53.", "For light polarised in the direction in which the crystal conducts best, the ε₂ of the transitions between bands is already over 1 at 0.3 eV, the lowest energy that is looked at, so no onset is given. A clear window, in which it stays under 1 just above the plasmon, is looked for only where the plasmon lies under 5 eV.", "At 633 nm, depending on the polarisation, the reflectance runs from 67 to 72%, a contrast of 5 points.", "The absorption of a small sphere of it in water has no strong, clear peak between 0.5 and 5 eV, but rises to 109 μm² per μm³ by 5 eV. The sphere's plasmon needs ε₁ near −3.5 and a small ε₂."]}, "run_times": {"this_property": ["r²SCAN single point with independent-particle optics (9 atoms, 392 k-points, 196-point k-mesh for the optics, 117 bands, k·p interpolation between the k-points): 2.0 min on 4 vCPUs (AMD EPYC)."]}}